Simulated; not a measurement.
{"material": "amorphous B₂O₃ on GaN", "family": "amorphous insulators on GaN and silicon carbide", "design": {"channel": "GaN", "host": "B", "guest": null, "share": 0.2, "nitrogen": 0}, "what": "one periodic stack of amorphous B₂O₃ and GaN(0001), with two interfaces", "formula": "Ga120B56H18N120O93", "method": "Quenched from the melt with the learned potential PET-MAD, and partly relaxed in r²SCAN with the channel's inner planes held. The barriers use this stack's line-up, HSE06 edges for the channel, and dielectric-dependent PBE0 edges for the vibrating glass. The channel is two mirrored halves, whose backs are capped with hydrogen and face each other across a gap.", "check_against_measurements": {"summary": "Barriers for holes were compared with 18 photoemission values from three groups, mostly of simple oxides on GaN. A change of insulator within one group's values was 0.63 eV off, against 1.03 eV for predicting no change, but among the metal oxides alone it was hardly better than predicting no change. Barriers for electrons failed the same check (1.6 eV off, no better than no change), and oxynitrides, the interface's own dipole and the other properties are unchecked.", "properties": {"barrier for holes": {"bar": "missed, with an error in a change of 0.63 eV, where 0.5 was allowed and predicting no change gives 1.03", "least_change_taken_as_resolved": "0.65 eV"}}, "failed": {"barrier for electrons": "an error in a change of 1.63 eV, against a bar of 0.50 and 1.60 for predicting no change"}}, "known_limit": "Against 12 measured cases on GaN and SiC, ten of this method's conduction edges were within about 0.8 eV, as often high as low. MgO's was about 3 eV too low, and that of an oxide of Al and Ti 1.5 eV too high. So a change in the barrier for electrons between insulators was no better than predicting none.", "caveats": ["By our own rule, a cell is partly crystallised if its cations' strongest Bragg peak is over half a perfect crystal's. Glassy ones have 0.15 to 0.4 of it, and some lie between.", "The hybrid's gaps of these glasses can miss those of real films by about 2 eV either way. Silica's is 9.9 eV against a measured 8.9 (Afanas'ev and Stesmans, 2000), and MgO's barriers on GaN are 2.3 eV for holes and 0.1 for electrons, against a measured 1.2 and 2.8 (Supardan and colleagues, 2019)."], "quench_ps": 13.8, "partly_crystallised": false, "strongest_bragg_peak_of_the_cations": 0.144, "barriers_ev": {"electrons": 4.262, "holes": 2.968}, "r2scan_gap_at_one_k_point_ev": 2.186, "largest_force_left_ev_angstrom": 0.096, "structure_from_learned_potential": {"lattice_angstrom": [[9.567, 5.524, 0.0], [-9.567, 5.524, 0.0], [0.0, 0.0, 49.235]], "sites_fractional": [["Ga", 0.9949, 0.4955, 0.5709], ["Ga", 0.1627, 0.8306, 0.5697], ["Ga", 0.0004, 0.0004, 0.5697], ["Ga", 0.169, 0.3389, 0.5691], ["Ga", 0.3286, 0.6617, 0.5706], ["Ga", 0.3286, 0.1655, 0.5624], ["Ga", 0.5, 0.4999, 0.569], ["Ga", 0.6615, 0.8312, 0.572], ["Ga", 0.4943, 0.9965, 0.5711], ["Ga", 0.6622, 0.3291, 0.569], ["Ga", 0.8336, 0.668, 0.5683], ["Ga", 0.8345, 0.1722, 0.5714], ["N", 0.1609, 0.6632, 0.5573], ["N", 0.33, 0.9987, 0.5561], ["N", 0.1642, 0.1698, 0.5557], ["N", 0.3378, 0.5018, 0.5557], ["N", 0.4951, 0.8317, 0.5577], ["N", 0.4969, 0.3317, 0.5555], ["N", 0.666, 0.6689, 0.5568], ["N", 0.8309, 0.0006, 0.5591], ["N", 0.6616, 0.1619, 0.5576], ["N", 0.8283, 0.4978, 0.5566], ["N", 0.0005, 0.8346, 0.5561], ["N", 0.9999, 0.3331, 0.5562], ["Ga", 0.1657, 0.6654, 0.5177], ["Ga", 0.3333, 0.9981, 0.5164], ["Ga", 0.1647, 0.1675, 0.5161], ["Ga", 0.3341, 0.5006, 0.5169], ["Ga", 0.4992, 0.8326, 0.518], ["Ga", 0.5013, 0.3349, 0.516], ["Ga", 0.6667, 0.6677, 0.5173], ["Ga", 0.8323, 0.0, 0.5183], ["Ga", 0.666, 0.1656, 0.5177], ["Ga", 0.8336, 0.5, 0.5172], ["Ga", 0.0006, 0.8336, 0.5169], ["Ga", 0.9997, 0.3335, 0.5173], ["N", 0.0, 0.5, 0.5041], ["N", 0.1667, 0.8333, 0.5041], ["N", 0.0, 0.0, 0.5041], ["N", 0.1667, 0.3333, 0.5041], ["N", 0.3333, 0.6667, 0.5041], ["N", 0.3333, 0.1667, 0.5041], ["N", 0.5, 0.5, 0.5041], ["N", 0.6667, 0.8333, 0.5041], ["N", 0.5, 0.0, 0.5041], ["N", 0.6667, 0.3333, 0.5041], ["N", 0.8333, 0.6667, 0.5041], ["N", 0.8333, 0.1667, 0.5041], ["Ga", 0.0, 0.5, 0.4644], ["Ga", 0.1667, 0.8333, 0.4644], ["Ga", 0.0, 0.0, 0.4644], ["Ga", 0.1667, 0.3333, 0.4644], ["Ga", 0.3333, 0.6667, 0.4644], ["Ga", 0.3333, 0.1667, 0.4644], ["Ga", 0.5, 0.5, 0.4644], ["Ga", 0.6667, 0.8333, 0.4644], ["Ga", 0.5, 0.0, 0.4644], ["Ga", 0.6667, 0.3333, 0.4644], ["Ga", 0.8333, 0.6667, 0.4644], ["Ga", 0.8333, 0.1667, 0.4644], ["N", 0.1667, 0.6667, 0.4514], ["N", 0.3333, 1.0, 0.4514], ["N", 0.1667, 0.1667, 0.4514], ["N", 0.3333, 0.5, 0.4514], ["N", 0.5, 0.8333, 0.4514], ["N", 0.5, 0.3333, 0.4514], ["N", 0.6667, 0.6667, 0.4514], ["N", 0.8333, 1.0, 0.4514], ["N", 0.6667, 0.1667, 0.4514], ["N", 0.8333, 0.5, 0.4514], ["N", 0.0, 0.8333, 0.4514], ["N", 1.0, 0.3333, 0.4514], ["Ga", 0.1667, 0.6667, 0.4116], ["Ga", 0.3333, 1.0, 0.4116], ["Ga", 0.1667, 0.1667, 0.4116], ["Ga", 0.3333, 0.5, 0.4116], ["Ga", 0.5, 0.8333, 0.4116], ["Ga", 0.5, 0.3333, 0.4116], ["Ga", 0.6667, 0.6667, 0.4116], ["Ga", 0.8333, 1.0, 0.4116], ["Ga", 0.6667, 0.1667, 0.4116], ["Ga", 0.8333, 0.5, 0.4116], ["Ga", 0.0, 0.8333, 0.4116], ["Ga", 1.0, 0.3333, 0.4116], ["N", 0.0, 0.5, 0.3986], ["N", 0.1667, 0.8333, 0.3986], ["N", 0.0, 0.0, 0.3986], ["N", 0.1667, 0.3333, 0.3986], ["N", 0.3333, 0.6667, 0.3986], ["N", 0.3333, 0.1667, 0.3986], ["N", 0.5, 0.5, 0.3986], ["N", 0.6667, 0.8333, 0.3986], ["N", 0.5, 0.0, 0.3986], ["N", 0.6667, 0.3333, 0.3986], ["N", 0.8333, 0.6667, 0.3986], ["N", 0.8333, 0.1667, 0.3986], ["Ga", 0.0, 0.5, 0.3589], ["Ga", 0.1667, 0.8333, 0.3589], ["Ga", 0.0, 0.0, 0.3589], ["Ga", 0.1667, 0.3333, 0.3589], ["Ga", 0.3333, 0.6667, 0.3589], ["Ga", 0.3333, 0.1667, 0.3589], ["Ga", 0.5, 0.5, 0.3589], ["Ga", 0.6667, 0.8333, 0.3589], ["Ga", 0.5, 0.0, 0.3589], ["Ga", 0.6667, 0.3333, 0.3589], ["Ga", 0.8333, 0.6667, 0.3589], ["Ga", 0.8333, 0.1667, 0.3589], ["N", 0.1667, 0.6667, 0.3459], ["N", 0.3333, 1.0, 0.3459], ["N", 0.1667, 0.1667, 0.3459], ["N", 0.3333, 0.5, 0.3459], ["N", 0.5, 0.8333, 0.3459], ["N", 0.5, 0.3333, 0.3459], ["N", 0.6667, 0.6667, 0.3459], ["N", 0.8333, 1.0, 0.3459], ["N", 0.6667, 0.1667, 0.3459], ["N", 0.8333, 0.5, 0.3459], ["N", 0.0, 0.8333, 0.3459], ["N", 1.0, 0.3333, 0.3459], ["H", 0.3333, 1.0, 0.3251], ["H", 0.1667, 0.1667, 0.3251], ["H", 0.3333, 0.5, 0.3251], ["H", 0.5, 0.8333, 0.3251], ["H", 0.6667, 0.6667, 0.3251], ["H", 0.6667, 0.1667, 0.3251], ["H", 0.8333, 0.5, 0.3251], ["H", 0.0, 0.8333, 0.3251], ["H", 1.0, 0.3333, 0.3251], ["Ga", 0.0037, 0.5007, 0.0006], ["Ga", 0.1687, 0.8319, 0.0016], ["Ga", 0.9977, 0.9949, 0.0063], ["Ga", 0.1655, 0.3335, 0.0005], ["Ga", 0.3275, 0.6634, 0.9996], ["Ga", 0.3384, 0.1592, 0.0008], ["Ga", 0.4994, 0.4987, 0.0006], ["Ga", 0.6659, 0.8253, 0.0008], ["Ga", 0.5042, 0.9943, 0.9992], ["Ga", 0.6672, 0.329, 0.0001], ["Ga", 0.8305, 0.658, 0.9977], ["Ga", 0.8373, 0.1669, 0.0007], ["N", 0.166, 0.6675, 0.0146], ["N", 0.339, 0.997, 0.014], ["N", 0.1689, 0.164, 0.0115], ["N", 0.3303, 0.4967, 0.0131], ["N", 0.4992, 0.826, 0.0129], ["N", 0.498, 0.3295, 0.0129], ["N", 0.6684, 0.6597, 0.0136], ["N", 0.8321, 0.9967, 0.0136], ["N", 0.6689, 0.162, 0.0128], ["N", 0.8337, 0.4952, 0.0128], ["N", 0.997, 0.8279, 0.0129], ["N", 0.0018, 0.3318, 0.014], ["Ga", 0.1669, 0.6664, 0.0533], ["Ga", 0.3348, 0.9995, 0.053], ["Ga", 0.1687, 0.1681, 0.0531], ["Ga", 0.3333, 0.5004, 0.0526], ["Ga", 0.4993, 0.8322, 0.0524], ["Ga", 0.5004, 0.3334, 0.0526], ["Ga", 0.6674, 0.6654, 0.0527], ["Ga", 0.8314, 0.9996, 0.0535], ["Ga", 0.6665, 0.166, 0.0524], ["Ga", 0.8335, 0.4995, 0.0523], ["Ga", 0.999, 0.8302, 0.0531], ["Ga", 0.0002, 0.3337, 0.0531], ["N", 0.0, 0.5, 0.0657], ["N", 0.1667, 0.8333, 0.0657], ["N", 0.0, 0.0, 0.0657], ["N", 0.1667, 0.3333, 0.0657], ["N", 0.3333, 0.6667, 0.0657], ["N", 0.3333, 0.1667, 0.0657], ["N", 0.5, 0.5, 0.0657], ["N", 0.6667, 0.8333, 0.0657], ["N", 0.5, 0.0, 0.0657], ["N", 0.6667, 0.3333, 0.0657], ["N", 0.8333, 0.6667, 0.0657], ["N", 0.8333, 0.1667, 0.0657], ["Ga", 0.0, 0.5, 0.1055], ["Ga", 0.1667, 0.8333, 0.1055], ["Ga", 0.0, 0.0, 0.1055], ["Ga", 0.1667, 0.3333, 0.1055], ["Ga", 0.3333, 0.6667, 0.1055], ["Ga", 0.3333, 0.1667, 0.1055], ["Ga", 0.5, 0.5, 0.1055], ["Ga", 0.6667, 0.8333, 0.1055], ["Ga", 0.5, 0.0, 0.1055], ["Ga", 0.6667, 0.3333, 0.1055], ["Ga", 0.8333, 0.6667, 0.1055], ["Ga", 0.8333, 0.1667, 0.1055], ["N", 0.1667, 0.6667, 0.1185], ["N", 0.3333, 1.0, 0.1185], ["N", 0.1667, 0.1667, 0.1185], ["N", 0.3333, 0.5, 0.1185], ["N", 0.5, 0.8333, 0.1185], ["N", 0.5, 0.3333, 0.1185], ["N", 0.6667, 0.6667, 0.1185], ["N", 0.8333, 1.0, 0.1185], ["N", 0.6667, 0.1667, 0.1185], ["N", 0.8333, 0.5, 0.1185], ["N", 0.0, 0.8333, 0.1185], ["N", 1.0, 0.3333, 0.1185], ["Ga", 0.1667, 0.6667, 0.1582], ["Ga", 0.3333, 1.0, 0.1582], ["Ga", 0.1667, 0.1667, 0.1582], ["Ga", 0.3333, 0.5, 0.1582], ["Ga", 0.5, 0.8333, 0.1582], ["Ga", 0.5, 0.3333, 0.1582], ["Ga", 0.6667, 0.6667, 0.1582], ["Ga", 0.8333, 1.0, 0.1582], ["Ga", 0.6667, 0.1667, 0.1582], ["Ga", 0.8333, 0.5, 0.1582], ["Ga", 0.0, 0.8333, 0.1582], ["Ga", 1.0, 0.3333, 0.1582], ["N", 0.0, 0.5, 0.1713], ["N", 0.1667, 0.8333, 0.1713], ["N", 0.0, 0.0, 0.1713], ["N", 0.1667, 0.3333, 0.1713], ["N", 0.3333, 0.6667, 0.1713], ["N", 0.3333, 0.1667, 0.1713], ["N", 0.5, 0.5, 0.1713], ["N", 0.6667, 0.8333, 0.1713], ["N", 0.5, 0.0, 0.1713], ["N", 0.6667, 0.3333, 0.1713], ["N", 0.8333, 0.6667, 0.1713], ["N", 0.8333, 0.1667, 0.1713], ["Ga", 0.0, 0.5, 0.211], ["Ga", 0.1667, 0.8333, 0.211], ["Ga", 0.0, 0.0, 0.211], ["Ga", 0.1667, 0.3333, 0.211], ["Ga", 0.3333, 0.6667, 0.211], ["Ga", 0.3333, 0.1667, 0.211], ["Ga", 0.5, 0.5, 0.211], ["Ga", 0.6667, 0.8333, 0.211], ["Ga", 0.5, 0.0, 0.211], ["Ga", 0.6667, 0.3333, 0.211], ["Ga", 0.8333, 0.6667, 0.211], ["Ga", 0.8333, 0.1667, 0.211], ["N", 0.1667, 0.6667, 0.224], ["N", 0.3333, 1.0, 0.224], ["N", 0.1667, 0.1667, 0.224], ["N", 0.3333, 0.5, 0.224], ["N", 0.5, 0.8333, 0.224], ["N", 0.5, 0.3333, 0.224], ["N", 0.6667, 0.6667, 0.224], ["N", 0.8333, 1.0, 0.224], ["N", 0.6667, 0.1667, 0.224], ["N", 0.8333, 0.5, 0.224], ["N", 0.0, 0.8333, 0.224], ["N", 1.0, 0.3333, 0.224], ["H", 0.3333, 1.0, 0.2447], ["H", 0.1667, 0.1667, 0.2447], ["H", 0.3333, 0.5, 0.2447], ["H", 0.5, 0.8333, 0.2447], ["H", 0.6667, 0.6667, 0.2447], ["H", 0.6667, 0.1667, 0.2447], ["H", 0.8333, 0.5, 0.2447], ["H", 0.0, 0.8333, 0.2447], ["H", 1.0, 0.3333, 0.2447], ["O", 0.8188, 0.2459, 0.7654], ["O", 0.0226, 0.3771, 0.8488], ["O", 0.6276, 0.2611, 0.748], ["B", 0.6154, 0.4379, 0.6143], ["O", 0.5306, 0.6601, 0.9308], ["O", 0.5855, 0.3624, 0.6708], ["O", 0.5812, 0.5358, 0.8101], ["B", 0.6463, 0.6457, 0.793], ["O", 0.4367, 0.2263, 0.8178], ["B", 0.3632, 0.0849, 0.8132], ["O", 0.1043, 0.0481, 0.8064], ["B", 0.7032, 0.4031, 0.7437], ["O", 0.0259, 0.1829, 0.8284], ["O", 0.2545, 0.5805, 0.7671], ["B", 0.1802, 0.0036, 0.7361], ["B", 0.7156, 0.7265, 0.7479], ["O", 0.9527, 0.6167, 0.9213], ["B", 0.5683, 0.5307, 0.8377], ["B", 0.2678, 0.2571, 0.7278], ["O", 0.8322, 0.2112, 0.6073], ["O", 0.6902, 0.8021, 0.9656], ["B", 0.9182, 0.2851, 0.7089], ["B", 0.3185, 0.9254, 0.6167], ["B", 0.3594, 0.2057, 0.9401], ["B", 0.4935, 0.6754, 0.6763], ["O", 0.6367, 0.6197, 0.7656], ["O", 0.7889, 0.7956, 0.8806], ["O", 0.3118, 0.9708, 0.6467], ["B", 0.9091, 0.2903, 0.7864], ["B", 0.2311, 0.3238, 0.9393], ["B", 0.3563, 0.4318, 0.6942], ["O", 0.4637, 0.5404, 0.6806], ["B", 0.9689, 0.3745, 0.8738], ["O", 0.8003, 0.1226, 0.6612], ["B", 0.1156, 0.5079, 0.7736], ["O", 0.6153, 0.8996, 0.9313], ["O", 0.8777, 0.2397, 0.8835], ["O", 0.3169, 0.4491, 0.9286], ["O", 0.1064, 0.9811, 0.7599], ["B", 0.4758, 0.8606, 0.6986], ["O", 0.7386, 0.7493, 0.6409], ["B", 0.257, 0.0647, 0.6515], ["O", 0.4447, 0.8038, 0.7586], ["O", 0.173, 0.8962, 0.7213], ["O", 0.4998, 0.9765, 0.9627], ["O", 0.2947, 0.0349, 0.789], ["O", 0.5331, 0.7448, 0.6525], ["B", 0.0359, 0.0244, 0.6293], ["O", 0.7139, 0.4733, 0.9298], ["B", 0.6707, 0.7608, 0.8645], ["O", 0.1933, 0.8466, 0.6065], ["O", 0.4709, 0.1832, 0.8635], ["O", 0.1819, 0.8561, 0.9652], ["O", 0.3482, 0.9522, 0.8796], ["O", 0.3795, 0.3738, 0.7167], ["B", 0.443, 0.5341, 0.9418], ["O", 0.5131, 0.0219, 0.9153], ["O", 0.8558, 0.7018, 0.6048], ["O", 0.0522, 0.3715, 0.7815], ["O", 0.5343, 0.4105, 0.8511], ["B", 0.6868, 0.4919, 0.6647], ["B", 0.7836, 0.9194, 0.8832], ["B", 0.5443, 0.9667, 0.9376], ["O", 0.5217, 0.1271, 0.6705], ["B", 0.1648, 0.371, 0.6609], ["O", 0.8308, 0.3017, 0.6925], ["O", 0.2977, 0.6197, 0.6063], ["B", 0.3936, 0.0414, 0.8587], ["B", 0.9493, 0.577, 0.7567], ["B", 0.798, 0.8884, 0.7843], ["O", 0.1934, 0.365, 0.6053], ["B", 0.0549, 0.2736, 0.7274], ["O", 0.5397, 0.4941, 0.6056], ["O", 0.9942, 0.6742, 0.7361], ["O", 0.8755, 0.171, 0.9645], ["O", 0.8822, 0.0197, 0.7942], ["B", 0.9713, 0.27, 0.8303], ["O", 0.6287, 0.3313, 0.6059], ["O", 0.8695, 0.0298, 0.8987], ["O", 0.6245, 0.8203, 0.6082], ["O", 0.7818, 0.8625, 0.757], ["O", 0.7572, 0.5925, 0.683], ["O", 0.0416, 0.2586, 0.6541], ["B", 0.2397, 0.4915, 0.6177], ["B", 0.8427, 0.5798, 0.9385], ["O", 0.2326, 0.4882, 0.646], ["O", 0.8586, 0.6499, 0.962], ["O", 0.2938, 0.6476, 0.9635], ["O", 0.03, 0.387, 0.7246], ["O", 0.5817, 0.6424, 0.852], ["O", 0.8328, 0.3432, 0.6458], ["O", 0.0402, 0.5055, 0.9649], ["B", 0.7781, 0.673, 0.6266], ["O", 0.9529, 0.4649, 0.6068], ["B", 0.6316, 0.7729, 0.6327], ["O", 0.9987, 0.4919, 0.8872], ["O", 0.9193, 0.0264, 0.6376], ["O", 0.2386, 0.207, 0.9344], ["B", 0.3833, 0.9828, 0.9062], ["O", 0.2198, 0.3657, 0.6858], ["O", 0.1553, 0.5958, 0.9237], ["O", 0.4156, 0.8804, 0.6758], ["O", 0.7356, 0.7009, 0.7218], ["O", 0.812, 0.4848, 0.7607], ["O", 0.1309, 0.3047, 0.961], ["O", 0.0002, 0.2398, 0.9224], ["B", 0.0326, 0.5662, 0.9111], ["B", 0.9903, 0.2353, 0.9498], ["B", 0.0013, 0.0819, 0.8094], ["B", 0.1644, 0.587, 0.9514], ["O", 0.4838, 0.2881, 0.9294], ["B", 0.31, 0.704, 0.7532], ["O", 0.0725, 0.0242, 0.6036], ["O", 0.2785, 0.9677, 0.9234], ["O", 0.2343, 0.7302, 0.7342], ["O", 0.4654, 0.4764, 0.9645], ["O", 0.6383, 0.2998, 0.9643], ["B", 0.1664, 0.0218, 0.7849], ["O", 0.1228, 0.0214, 0.6495], ["O", 0.5172, 0.9539, 0.7193], ["B", 0.7207, 0.5828, 0.7101], ["B", 0.133, 0.7644, 0.7308], ["O", 0.1586, 0.2641, 0.7395], ["O", 0.868, 0.256, 0.8126], ["O", 0.2696, 0.1353, 0.7266], ["O", 0.3543, 0.1954, 0.6598], ["B", 0.5193, 0.9336, 0.7467], ["B", 0.2659, 0.9672, 0.9509], ["B", 0.4894, 0.2301, 0.6665], ["B", 0.6161, 0.3558, 0.9419], ["B", 0.4251, 0.9933, 0.6649], ["O", 0.4495, 0.9871, 0.6078], ["O", 0.7292, 0.7801, 0.8025], ["B", 0.8152, 0.2529, 0.6658], ["O", 0.3519, 0.9926, 0.8328], ["O", 0.6694, 0.4568, 0.7224], ["O", 0.5976, 0.0434, 0.7633], ["B", 0.6132, 0.7869, 0.9432], ["O", 0.6687, 0.8872, 0.8665], ["O", 0.7138, 0.5257, 0.6369], ["O", 0.3343, 0.1089, 0.9623], ["B", 0.92, 0.1341, 0.6507], ["B", 0.8723, 0.3386, 0.6187], ["O", 0.0434, 0.5799, 0.775], ["B", 0.4835, 0.2753, 0.8436], ["O", 0.4847, 0.7428, 0.6994], ["B", 0.9093, 0.1669, 0.9012], ["B", 0.68, 0.1838, 0.7591], ["O", 0.9378, 0.1706, 0.7136]]}, "structure_after_r2scan": {"lattice_angstrom": [[9.567, 5.524, 0.0], [-9.567, 5.524, 0.0], [0.0, 0.0, 49.235]], "sites_fractional": [["Ga", 0.9967, 0.4971, 0.5708], ["Ga", 0.1658, 0.833, 0.5705], ["Ga", 0.0021, 0.0015, 0.5694], ["Ga", 0.1714, 0.3419, 0.5691], ["Ga", 0.3317, 0.6644, 0.5698], ["Ga", 0.3295, 0.1666, 0.5627], ["Ga", 0.5025, 0.5016, 0.5694], ["Ga", 0.6652, 0.8345, 0.571], ["Ga", 0.4979, 0.999, 0.5707], ["Ga", 0.6641, 0.3313, 0.5697], ["Ga", 0.8358, 0.6692, 0.5683], ["Ga", 0.8371, 0.1742, 0.5717], ["N", 0.1631, 0.6657, 0.5574], ["N", 0.332, 0.0002, 0.5562], ["N", 0.1657, 0.172, 0.5557], ["N", 0.3406, 0.5037, 0.5555], ["N", 0.498, 0.8342, 0.5573], ["N", 0.4987, 0.3329, 0.5559], ["N", 0.6684, 0.6704, 0.5568], ["N", 0.8342, 0.0037, 0.5586], ["N", 0.6647, 0.1651, 0.5577], ["N", 0.83, 0.4986, 0.5566], ["N", 0.0032, 0.8358, 0.5563], ["N", 0.0023, 0.3351, 0.5562], ["Ga", 0.1656, 0.6658, 0.5178], ["Ga", 0.3333, 0.9981, 0.5165], ["Ga", 0.165, 0.1679, 0.5162], ["Ga", 0.3345, 0.5007, 0.5168], ["Ga", 0.4996, 0.833, 0.5177], ["Ga", 0.5016, 0.3351, 0.5163], ["Ga", 0.6669, 0.6677, 0.5173], ["Ga", 0.833, 0.0009, 0.5182], ["Ga", 0.6666, 0.1662, 0.5179], ["Ga", 0.8335, 0.4999, 0.5173], ["Ga", 0.0009, 0.8336, 0.5171], ["Ga", 1.0, 0.3336, 0.5173], ["N", 0.0, 0.5, 0.5041], ["N", 0.1667, 0.8333, 0.5041], ["N", 0.0, 0.0, 0.5041], ["N", 0.1667, 0.3333, 0.5041], ["N", 0.3333, 0.6667, 0.5041], ["N", 0.3333, 0.1667, 0.5041], ["N", 0.5, 0.5, 0.5041], ["N", 0.6667, 0.8333, 0.5041], ["N", 0.5, 0.0, 0.5041], ["N", 0.6667, 0.3333, 0.5041], ["N", 0.8333, 0.6667, 0.5041], ["N", 0.8333, 0.1667, 0.5041], ["Ga", 0.0, 0.5, 0.4644], ["Ga", 0.1667, 0.8333, 0.4644], ["Ga", 0.0, 0.0, 0.4644], ["Ga", 0.1667, 0.3333, 0.4644], ["Ga", 0.3333, 0.6667, 0.4644], ["Ga", 0.3333, 0.1667, 0.4644], ["Ga", 0.5, 0.5, 0.4644], ["Ga", 0.6667, 0.8333, 0.4644], ["Ga", 0.5, 0.0, 0.4644], ["Ga", 0.6667, 0.3333, 0.4644], ["Ga", 0.8333, 0.6667, 0.4644], ["Ga", 0.8333, 0.1667, 0.4644], ["N", 0.1667, 0.6667, 0.4514], ["N", 0.3333, 1.0, 0.4514], ["N", 0.1667, 0.1667, 0.4514], ["N", 0.3333, 0.5, 0.4514], ["N", 0.5, 0.8333, 0.4514], ["N", 0.5, 0.3333, 0.4514], ["N", 0.6667, 0.6667, 0.4514], ["N", 0.8333, 1.0, 0.4514], ["N", 0.6667, 0.1667, 0.4514], ["N", 0.8333, 0.5, 0.4514], ["N", 0.0, 0.8333, 0.4514], ["N", 1.0, 0.3333, 0.4514], ["Ga", 0.1667, 0.6667, 0.4116], ["Ga", 0.3333, 1.0, 0.4116], ["Ga", 0.1667, 0.1667, 0.4116], ["Ga", 0.3333, 0.5, 0.4116], ["Ga", 0.5, 0.8333, 0.4116], ["Ga", 0.5, 0.3333, 0.4116], ["Ga", 0.6667, 0.6667, 0.4116], ["Ga", 0.8333, 1.0, 0.4116], ["Ga", 0.6667, 0.1667, 0.4116], ["Ga", 0.8333, 0.5, 0.4116], ["Ga", 0.0, 0.8333, 0.4116], ["Ga", 1.0, 0.3333, 0.4116], ["N", 0.0, 0.5, 0.3986], ["N", 0.1667, 0.8333, 0.3986], ["N", 0.0, 0.0, 0.3986], ["N", 0.1667, 0.3333, 0.3986], ["N", 0.3333, 0.6667, 0.3986], ["N", 0.3333, 0.1667, 0.3986], ["N", 0.5, 0.5, 0.3986], ["N", 0.6667, 0.8333, 0.3986], ["N", 0.5, 0.0, 0.3986], ["N", 0.6667, 0.3333, 0.3986], ["N", 0.8333, 0.6667, 0.3986], ["N", 0.8333, 0.1667, 0.3986], ["Ga", 0.0, 0.5, 0.3589], ["Ga", 0.1667, 0.8333, 0.3589], ["Ga", 0.0, 0.0, 0.3589], ["Ga", 0.1667, 0.3333, 0.3589], ["Ga", 0.3333, 0.6667, 0.3589], ["Ga", 0.3333, 0.1667, 0.3589], ["Ga", 0.5, 0.5, 0.3589], ["Ga", 0.6667, 0.8333, 0.3589], ["Ga", 0.5, 0.0, 0.3589], ["Ga", 0.6667, 0.3333, 0.3589], ["Ga", 0.8333, 0.6667, 0.3589], ["Ga", 0.8333, 0.1667, 0.3589], ["N", 0.1667, 0.6667, 0.3459], ["N", 0.3333, 1.0, 0.3459], ["N", 0.1667, 0.1667, 0.3459], ["N", 0.3333, 0.5, 0.3459], ["N", 0.5, 0.8333, 0.3459], ["N", 0.5, 0.3333, 0.3459], ["N", 0.6667, 0.6667, 0.3459], ["N", 0.8333, 1.0, 0.3459], ["N", 0.6667, 0.1667, 0.3459], ["N", 0.8333, 0.5, 0.3459], ["N", 0.0, 0.8333, 0.3459], ["N", 1.0, 0.3333, 0.3459], ["H", 0.3333, 1.0, 0.3251], ["H", 0.1667, 0.1667, 0.3251], ["H", 0.3333, 0.5, 0.3251], ["H", 0.5, 0.8333, 0.3251], ["H", 0.6667, 0.6667, 0.3251], ["H", 0.6667, 0.1667, 0.3251], ["H", 0.8333, 0.5, 0.3251], ["H", 0.0, 0.8333, 0.3251], ["H", 1.0, 0.3333, 0.3251], ["Ga", 0.0039, 0.5032, 0.0003], ["Ga", 0.169, 0.835, 0.001], ["Ga", 0.9976, 0.9968, 0.0057], ["Ga", 0.166, 0.3357, 0.0012], ["Ga", 0.3267, 0.6656, 0.9995], ["Ga", 0.3381, 0.1623, 0.001], ["Ga", 0.4994, 0.5016, 0.0004], ["Ga", 0.6664, 0.8282, 0.0007], ["Ga", 0.503, 0.9967, 0.9988], ["Ga", 0.6665, 0.3312, 0.9996], ["Ga", 0.8299, 0.66, 0.998], ["Ga", 0.8379, 0.1701, 0.0006], ["N", 0.1658, 0.6704, 0.0144], ["N", 0.3388, 0.9997, 0.0139], ["N", 0.1687, 0.1659, 0.0118], ["N", 0.331, 0.5, 0.0133], ["N", 0.4991, 0.8289, 0.0125], ["N", 0.4985, 0.3327, 0.0129], ["N", 0.6682, 0.6626, 0.0136], ["N", 0.8328, 0.9999, 0.0135], ["N", 0.6682, 0.1641, 0.0124], ["N", 0.8336, 0.4967, 0.0127], ["N", 0.9971, 0.8299, 0.0127], ["N", 0.0025, 0.3351, 0.0142], ["Ga", 0.1667, 0.6668, 0.0531], ["Ga", 0.3347, 0.9996, 0.0529], ["Ga", 0.1685, 0.1682, 0.0531], ["Ga", 0.3335, 0.501, 0.0527], ["Ga", 0.4992, 0.8327, 0.0522], ["Ga", 0.5005, 0.334, 0.0525], ["Ga", 0.6672, 0.6657, 0.0526], ["Ga", 0.8316, 0.0001, 0.0534], ["Ga", 0.6662, 0.1662, 0.0522], ["Ga", 0.8335, 0.4995, 0.0522], ["Ga", 0.9991, 0.8305, 0.053], ["Ga", 0.0002, 0.3342, 0.0531], ["N", 0.0, 0.5, 0.0657], ["N", 0.1667, 0.8333, 0.0657], ["N", 0.0, 0.0, 0.0657], ["N", 0.1667, 0.3333, 0.0657], ["N", 0.3333, 0.6667, 0.0657], ["N", 0.3333, 0.1667, 0.0657], ["N", 0.5, 0.5, 0.0657], ["N", 0.6667, 0.8333, 0.0657], ["N", 0.5, 0.0, 0.0657], ["N", 0.6667, 0.3333, 0.0657], ["N", 0.8333, 0.6667, 0.0657], ["N", 0.8333, 0.1667, 0.0657], ["Ga", 0.0, 0.5, 0.1055], ["Ga", 0.1667, 0.8333, 0.1055], ["Ga", 0.0, 0.0, 0.1055], ["Ga", 0.1667, 0.3333, 0.1055], ["Ga", 0.3333, 0.6667, 0.1055], ["Ga", 0.3333, 0.1667, 0.1055], ["Ga", 0.5, 0.5, 0.1055], ["Ga", 0.6667, 0.8333, 0.1055], ["Ga", 0.5, 0.0, 0.1055], ["Ga", 0.6667, 0.3333, 0.1055], ["Ga", 0.8333, 0.6667, 0.1055], ["Ga", 0.8333, 0.1667, 0.1055], ["N", 0.1667, 0.6667, 0.1185], ["N", 0.3333, 1.0, 0.1185], ["N", 0.1667, 0.1667, 0.1185], ["N", 0.3333, 0.5, 0.1185], ["N", 0.5, 0.8333, 0.1185], ["N", 0.5, 0.3333, 0.1185], ["N", 0.6667, 0.6667, 0.1185], ["N", 0.8333, 1.0, 0.1185], ["N", 0.6667, 0.1667, 0.1185], ["N", 0.8333, 0.5, 0.1185], ["N", 0.0, 0.8333, 0.1185], ["N", 1.0, 0.3333, 0.1185], ["Ga", 0.1667, 0.6667, 0.1582], ["Ga", 0.3333, 1.0, 0.1582], ["Ga", 0.1667, 0.1667, 0.1582], ["Ga", 0.3333, 0.5, 0.1582], ["Ga", 0.5, 0.8333, 0.1582], ["Ga", 0.5, 0.3333, 0.1582], ["Ga", 0.6667, 0.6667, 0.1582], ["Ga", 0.8333, 1.0, 0.1582], ["Ga", 0.6667, 0.1667, 0.1582], ["Ga", 0.8333, 0.5, 0.1582], ["Ga", 0.0, 0.8333, 0.1582], ["Ga", 1.0, 0.3333, 0.1582], ["N", 0.0, 0.5, 0.1713], ["N", 0.1667, 0.8333, 0.1713], ["N", 0.0, 0.0, 0.1713], ["N", 0.1667, 0.3333, 0.1713], ["N", 0.3333, 0.6667, 0.1713], ["N", 0.3333, 0.1667, 0.1713], ["N", 0.5, 0.5, 0.1713], ["N", 0.6667, 0.8333, 0.1713], ["N", 0.5, 0.0, 0.1713], ["N", 0.6667, 0.3333, 0.1713], ["N", 0.8333, 0.6667, 0.1713], ["N", 0.8333, 0.1667, 0.1713], ["Ga", 0.0, 0.5, 0.211], ["Ga", 0.1667, 0.8333, 0.211], ["Ga", 0.0, 0.0, 0.211], ["Ga", 0.1667, 0.3333, 0.211], ["Ga", 0.3333, 0.6667, 0.211], ["Ga", 0.3333, 0.1667, 0.211], ["Ga", 0.5, 0.5, 0.211], ["Ga", 0.6667, 0.8333, 0.211], ["Ga", 0.5, 0.0, 0.211], ["Ga", 0.6667, 0.3333, 0.211], ["Ga", 0.8333, 0.6667, 0.211], ["Ga", 0.8333, 0.1667, 0.211], ["N", 0.1667, 0.6667, 0.224], ["N", 0.3333, 1.0, 0.224], ["N", 0.1667, 0.1667, 0.224], ["N", 0.3333, 0.5, 0.224], ["N", 0.5, 0.8333, 0.224], ["N", 0.5, 0.3333, 0.224], ["N", 0.6667, 0.6667, 0.224], ["N", 0.8333, 1.0, 0.224], ["N", 0.6667, 0.1667, 0.224], ["N", 0.8333, 0.5, 0.224], ["N", 0.0, 0.8333, 0.224], ["N", 1.0, 0.3333, 0.224], ["H", 0.3333, 1.0, 0.2447], ["H", 0.1667, 0.1667, 0.2447], ["H", 0.3333, 0.5, 0.2447], ["H", 0.5, 0.8333, 0.2447], ["H", 0.6667, 0.6667, 0.2447], ["H", 0.6667, 0.1667, 0.2447], ["H", 0.8333, 0.5, 0.2447], ["H", 0.0, 0.8333, 0.2447], ["H", 1.0, 0.3333, 0.2447], ["O", 0.833, 0.2424, 0.7565], ["O", 0.9584, 0.4056, 0.8444], ["O", 0.649, 0.2879, 0.7474], ["B", 0.6187, 0.4417, 0.6155], ["O", 0.5279, 0.6709, 0.9313], ["O", 0.6406, 0.371, 0.6756], ["O", 0.7353, 0.6202, 0.8134], ["B", 0.7742, 0.7205, 0.7941], ["O", 0.5257, 0.3369, 0.822], ["B", 0.4299, 0.2019, 0.8157], ["O", 0.1615, 0.1578, 0.8086], ["B", 0.7398, 0.43, 0.7455], ["O", 0.0242, 0.2431, 0.8278], ["O", 0.275, 0.5916, 0.7695], ["B", 0.2196, 0.0499, 0.7414], ["B", 0.7875, 0.7796, 0.7474], ["O", 0.9511, 0.6323, 0.9221], ["B", 0.6873, 0.6162, 0.839], ["B", 0.3206, 0.2974, 0.7267], ["O", 0.8378, 0.2133, 0.6077], ["O", 0.6924, 0.8148, 0.9653], ["B", 0.9677, 0.3195, 0.7092], ["B", 0.3292, 0.9367, 0.6169], ["B", 0.3546, 0.2134, 0.9405], ["B", 0.5113, 0.6884, 0.6738], ["O", 0.7391, 0.6805, 0.7676], ["O", 0.7923, 0.8304, 0.8899], ["O", 0.332, 0.9972, 0.6467], ["B", 0.915, 0.299, 0.7786], ["B", 0.2308, 0.3351, 0.9399], ["B", 0.3993, 0.4492, 0.6902], ["O", 0.4987, 0.5583, 0.6752], ["B", 0.9527, 0.3979, 0.872], ["O", 0.8275, 0.1369, 0.6638], ["B", 0.1353, 0.5193, 0.7754], ["O", 0.6114, 0.9099, 0.9319], ["O", 0.8917, 0.2625, 0.882], ["O", 0.3161, 0.4596, 0.929], ["O", 0.1583, 0.0512, 0.7657], ["B", 0.4708, 0.854, 0.6975], ["O", 0.7541, 0.7616, 0.6394], ["B", 0.3045, 0.1121, 0.6493], ["O", 0.4678, 0.814, 0.7592], ["O", 0.1965, 0.9285, 0.73], ["O", 0.4874, 0.9834, 0.962], ["O", 0.3646, 0.1697, 0.791], ["O", 0.559, 0.7745, 0.6522], ["B", 0.0646, 0.051, 0.6286], ["O", 0.7124, 0.4736, 0.9287], ["B", 0.7112, 0.816, 0.8668], ["O", 0.2031, 0.855, 0.6075], ["O", 0.5459, 0.2657, 0.8666], ["O", 0.1826, 0.8631, 0.9647], ["O", 0.3747, 0.036, 0.8798], ["O", 0.4328, 0.4021, 0.7129], ["B", 0.4423, 0.544, 0.9421], ["O", 0.5231, 0.0427, 0.915], ["O", 0.8581, 0.6885, 0.6049], ["O", 0.0603, 0.3771, 0.7757], ["O", 0.6566, 0.5056, 0.8556], ["B", 0.7119, 0.5037, 0.6669], ["B", 0.7967, 0.9596, 0.89], ["B", 0.5418, 0.9788, 0.9376], ["O", 0.5394, 0.1282, 0.6734], ["B", 0.194, 0.3843, 0.6604], ["O", 0.8718, 0.3264, 0.6935], ["O", 0.3102, 0.6293, 0.6056], ["B", 0.4417, 0.132, 0.8604], ["B", 0.9761, 0.6003, 0.7645], ["B", 0.8805, 0.9584, 0.7806], ["O", 0.2012, 0.3736, 0.6052], ["B", 0.114, 0.3233, 0.7267], ["O", 0.544, 0.4974, 0.606], ["O", 0.0167, 0.7159, 0.7483], ["O", 0.8769, 0.1882, 0.9644], ["O", 0.9418, 0.0943, 0.7885], ["B", 0.9457, 0.3082, 0.826], ["O", 0.6361, 0.3378, 0.6068], ["O", 0.8782, 0.0691, 0.9059], ["O", 0.6431, 0.838, 0.6072], ["O", 0.843, 0.9183, 0.7541], ["O", 0.7853, 0.6155, 0.6829], ["O", 0.064, 0.2795, 0.6552], ["B", 0.254, 0.5022, 0.6175], ["B", 0.8362, 0.5848, 0.9383], ["O", 0.2571, 0.5029, 0.6456], ["O", 0.8423, 0.6487, 0.9621], ["O", 0.2922, 0.6538, 0.9634], ["O", 0.0823, 0.4314, 0.7223], ["O", 0.662, 0.7201, 0.8472], ["O", 0.8485, 0.3494, 0.6466], ["O", 0.0388, 0.5106, 0.9643], ["B", 0.784, 0.6743, 0.6267], ["O", 0.9617, 0.4669, 0.6068], ["B", 0.6517, 0.7928, 0.6318], ["O", 0.9976, 0.5141, 0.8869], ["O", 0.9486, 0.0438, 0.6399], ["O", 0.2353, 0.217, 0.9346], ["B", 0.3987, 0.0232, 0.9063], ["O", 0.2609, 0.3735, 0.683], ["O", 0.155, 0.6136, 0.9237], ["O", 0.4071, 0.8794, 0.6757], ["O", 0.7827, 0.7421, 0.7208], ["O", 0.8452, 0.4889, 0.7643], ["O", 0.1333, 0.3163, 0.962], ["O", 0.0067, 0.2932, 0.9238], ["B", 0.0315, 0.5834, 0.9113], ["B", 0.9943, 0.2651, 0.9508], ["B", 0.0404, 0.163, 0.8084], ["B", 0.1637, 0.597, 0.9511], ["O", 0.4788, 0.293, 0.9292], ["B", 0.3293, 0.7187, 0.757], ["O", 0.0757, 0.0214, 0.603], ["O", 0.2865, 0.9821, 0.9235], ["O", 0.2487, 0.755, 0.7413], ["O", 0.4665, 0.4841, 0.9643], ["O", 0.6344, 0.3035, 0.9639], ["B", 0.2263, 0.126, 0.7883], ["O", 0.1803, 0.0957, 0.6454], ["O", 0.5223, 0.9481, 0.718], ["B", 0.7653, 0.6195, 0.7106], ["B", 0.154, 0.7989, 0.7405], ["O", 0.2249, 0.3256, 0.7385], ["O", 0.8604, 0.2852, 0.8039], ["O", 0.3087, 0.1692, 0.7276], ["O", 0.414, 0.2366, 0.6576], ["B", 0.5307, 0.9398, 0.7456], ["B", 0.27, 0.9758, 0.9509], ["B", 0.5337, 0.2471, 0.6685], ["B", 0.6127, 0.359, 0.9414], ["B", 0.4336, 0.0014, 0.6659], ["O", 0.4586, 0.9961, 0.6075], ["O", 0.8525, 0.8598, 0.8005], ["B", 0.8439, 0.2685, 0.6675], ["O", 0.3942, 0.0969, 0.8342], ["O", 0.7259, 0.5017, 0.725], ["O", 0.5999, 0.0593, 0.76], ["B", 0.6118, 0.7974, 0.9435], ["O", 0.7092, 0.9421, 0.868], ["O", 0.7123, 0.5292, 0.6387], ["O", 0.3298, 0.1173, 0.9626], ["B", 0.9473, 0.15, 0.6533], ["B", 0.8821, 0.3414, 0.6192], ["O", 0.0726, 0.5973, 0.7813], ["B", 0.5799, 0.3698, 0.8479], ["O", 0.4767, 0.7343, 0.6972], ["B", 0.9205, 0.2074, 0.9035], ["B", 0.6919, 0.1962, 0.7547], ["O", 0.9981, 0.2123, 0.7141]]}, "definitions": "The barrier for holes is the channel's valence edge less the insulator's, and that for electrons is the insulator's conduction edge less the channel's. By our own rule, the glass's valence edge passes over one filled level for every 20 anions, which in oxides usually puts it 0.2 to 0.7 eV under the highest, and with nitrogen can put it further. Its conduction edge passes over up to as many empty levels that are spread over fewer than ten atoms.", "run_times": ["r²SCAN and HSE06 on the channel's crystal (4 atoms): 11 s on 16 vCPUs (Intel Xeon).", "melt, quench and vibrations of the glass with PET-MAD, 6 runs (130 atoms): 1,594 to 1,760 s each on 4 vCPUs (Intel Xeon).", "r²SCAN relaxation of the glass in the DFT code, 6 runs (130 atoms): 505 to 1,236 s each on 16 vCPUs (AMD EPYC, Intel Xeon).", "levels of the glass in the DFT code, once with HSE06 and twice with dielectric-dependent PBE0, 6 runs (130 atoms): 222 to 370 s each on 16 vCPUs (AMD EPYC, Intel Xeon).", "melt and quench of the insulator on the channel with PET-MAD, 10 runs (317 atoms): 855 to 2,147 s each on 16 vCPUs (AMD EPYC, Intel Xeon).", "r²SCAN relaxation of the stack in the DFT code, 10 runs (407 atoms): 371 to 999 s each on 16 vCPUs (AMD EPYC, Intel Xeon)."]}